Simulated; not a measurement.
{"material": "amorphous Si₅₅Ca₃₇Ti₈ oxide", "family": "silicate glasses and oxynitrides", "design": {"base": "Si", "second": "Ca", "second_percent": 37, "third": "Ti", "third_percent": 8, "fourth": null, "fourth_percent": 0, "nitrogen": 0}, "nominal_atomic_percent": {"Ca": 14.07, "O": 61.98, "Si": 20.91, "Ti": 3.04}, "method": "One cell of this glass, which learned potentials quenched from the melt and DFT then relaxed. One cell's values scatter about the glass's. Springs kept the hot anions from pairing. So fast a quench leaves more disorder than a real glass has, and the composition may really crystallise or unmix. VASP then calculated the cells in r²SCAN+rVV10 at one k-point, without spin. A cell counts as relaxed if no force is over 0.15 eV/Å. A learned potential proposes how the ions follow a strain or a field, and directions in which it slides are pinned. That can leave one cell's modulus a fifth too high. The moduli are Voigt's averages, an upper bound. Neighbours are counted within 1.32 times the cation's usual distance to its three nearest anions, and their means are over the cations. The mean bond length averages each kind of bond's median. The formation energy is from the elements' crystals and molecules, whose runs had their own cutoff and k-meshes, with no correction. The electrons' responses are plain r²SCAN's. The spectrum is of independent electrons on a finer mesh, with the empty bands raised by HSE06's shift. Tauc's line is fitted where α is 30,000 to 100,000 per cm, and no gap is given where it ends well below the cells' lowest transitions. The index is at 633 nm, from ε∞ in a finite field, with that spectrum's dispersion.", "check_against_measurements": {"summary": "Against measurements on dense films and bulk glasses of oxides and oxynitrides, this method's mean error, and its root-mean-square error in a change, were: density 1% low and 5% (45 cases); Young's modulus 18% low and 21% (29 cases); index 1% high and 3% (34 cases); dielectric constant κ 3% low and 37% (76 cases); Tauc gap 13% low and 23% (31 cases, and 1 with no value). Over amorphous materials of all sorts, they were 1% high and 2% for 50 bond lengths, and 1% high and 13% for 53 coordination numbers. No formation energy or thermal conductivity was compared.", "properties": {"density": {"bar": "met", "least_change_taken_as_resolved": "12%"}, "Young's modulus": {"bar": "missed, with an error in a change of 21% (23% among films), against a bar of 11% and 64% for predicting no change", "least_change_taken_as_resolved": "26%"}, "refractive index": {"bar": "missed, with an error in a change of 4.1% among films, against a bar of 3.5% and 19% for predicting no change", "least_change_taken_as_resolved": "7%"}, "dielectric constant κ": {"bar": "missed, with an error in a change of 37% (45% among films), against a bar of 15% and 90% for predicting no change", "least_change_taken_as_resolved": "57%"}, "Tauc gap": {"bar": "missed, with an error in a change of 23%, against a bar of 9% and 39% for predicting no change", "least_change_taken_as_resolved": "26%"}, "mean bond length": {"bar": "missed, with an error in a change of 2.7% among films, against a bar of 2% and 22% for predicting no change", "least_change_taken_as_resolved": "4%"}, "mean coordination number": {"bar": "missed, with an error in a change of 13% (15% among films), against a bar of 10% and 69% for predicting no change", "least_change_taken_as_resolved": "17%"}}}, "atoms_in_the_cell": {"Ca": 14, "O": 60, "Si": 20, "Ti": 3}, "density_g_per_cm3": 2.716, "mean_coordination": 4.946, "mean_bond_length_angstrom": 2.019, "formation_energy_ev_per_atom": -3.161, "failures": ["It gave no elastic constants. They came out unstable, which this method's noise can cause."], "structure_from_the_learned_potential": {"cubic_cell_side_angstrom": 11.108, "positions_angstrom": {"Ca": [[1.071, 7.372, 6.318], [6.913, 5.85, 10.444], [1.092, 5.869, 0.847], [4.443, 8.759, 5.722], [6.308, 0.652, 9.327], [7.496, 10.581, 6.444], [9.856, 6.723, 3.84], [8.213, 3.264, 8.228], [10.112, 0.478, 9.756], [6.457, 5.276, 2.976], [3.297, 9.289, 10.807], [3.366, 3.415, 2.96], [1.882, 9.073, 3.084], [1.206, 3.836, 7.964]], "O": [[6.888, 1.554, 7.249], [2.116, 3.481, 0.665], [8.354, 1.675, 9.972], [5.54, 6.394, 1.12], [0.417, 10.981, 3.627], [9.891, 10.969, 5.705], [4.557, 1.014, 2.552], [2.57, 4.963, 4.856], [3.922, 4.348, 10.056], [6.462, 4.011, 6.84], [7.62, 7.332, 3.462], [8.534, 2.913, 1.267], [10.062, 6.362, 6.145], [2.609, 10.893, 9.013], [8.956, 9.7, 3.581], [8.785, 4.926, 2.919], [7.38, 6.452, 6.787], [2.188, 9.057, 7.135], [1.18, 2.171, 2.552], [3.341, 5.816, 2.489], [9.654, 9.145, 10.382], [8.806, 5.374, 8.911], [4.828, 6.045, 6.123], [9.166, 5.365, 0.337], [6.879, 3.649, 10.327], [2.384, 2.394, 9.371], [9.258, 7.989, 8.079], [2.715, 7.514, 4.594], [1.128, 8.969, 9.65], [5.307, 10.015, 10.147], [5.312, 3.422, 1.832], [8.21, 10.409, 8.662], [0.067, 4.364, 9.816], [5.792, 9.376, 7.55], [2.367, 5.896, 8.134], [2.682, 1.459, 4.287], [0.256, 2.051, 5.098], [4.442, 1.385, 8.01], [6.556, 1.352, 0.653], [5.11, 1.176, 5.172], [3.597, 10.177, 4.192], [8.503, 8.438, 5.691], [0.179, 10.697, 7.972], [3.624, 8.343, 1.716], [4.097, 1.834, 0.11], [1.818, 1.478, 7.116], [5.535, 5.777, 8.607], [10.843, 6.821, 10.189], [3.814, 3.591, 6.732], [3.063, 6.58, 11.066], [0.596, 8.353, 1.009], [4.33, 7.889, 9.241], [7.113, 8.169, 9.591], [0.056, 8.68, 4.622], [4.972, 4.102, 4.399], [0.195, 1.529, 0.153], [10.259, 2.195, 7.719], [6.427, 9.534, 4.658], [10.906, 3.961, 1.52], [0.882, 6.201, 3.158]], "Si": [[7.604, 2.485, 0.018], [9.308, 4.287, 1.584], [8.518, 8.937, 9.164], [8.822, 7.196, 6.721], [5.206, 1.92, 1.349], [3.215, 3.057, 10.608], [10.325, 10.04, 4.436], [4.055, 4.674, 5.573], [7.717, 8.725, 4.216], [5.63, 8.868, 9.065], [2.868, 1.239, 8.302], [4.07, 0.564, 4.074], [2.351, 6.2, 3.774], [0.697, 2.661, 1.077], [6.088, 5.563, 7.119], [1.515, 9.861, 8.308], [4.027, 6.848, 1.301], [9.992, 5.415, 9.955], [1.08, 1.352, 3.932], [11.078, 8.357, 10.66]], "Ti": [[11.064, 1.061, 6.696], [3.698, 6.058, 9.258], [5.394, 2.316, 6.606]]}}, "structure_relaxed_by_dft": {"cubic_cell_side_angstrom": 11.083, "positions_angstrom": {"Ca": [[1.056, 7.351, 6.327], [6.897, 5.852, 10.406], [1.084, 5.84, 0.826], [4.404, 8.73, 5.729], [6.291, 0.676, 9.288], [7.436, 10.586, 6.403], [9.833, 6.705, 3.821], [8.216, 3.26, 8.177], [10.096, 0.505, 9.708], [6.426, 5.25, 2.996], [3.309, 9.347, 10.822], [3.347, 3.391, 2.959], [1.859, 9.035, 3.086], [1.261, 3.825, 7.899]], "O": [[6.874, 1.58, 7.215], [2.121, 3.486, 0.655], [8.342, 1.7, 9.926], [5.54, 6.369, 1.12], [0.41, 10.96, 3.626], [9.848, 10.951, 5.687], [4.548, 0.981, 2.548], [2.548, 4.92, 4.849], [3.932, 4.337, 10.006], [6.442, 4.025, 6.833], [7.579, 7.292, 3.473], [8.509, 2.906, 1.262], [10.03, 6.345, 6.118], [2.625, 10.865, 8.989], [8.927, 9.672, 3.551], [8.762, 4.92, 2.909], [7.347, 6.476, 6.755], [2.207, 9.013, 7.129], [1.21, 2.164, 2.547], [3.38, 5.794, 2.527], [9.637, 9.142, 10.349], [8.775, 5.372, 8.872], [4.805, 6.024, 6.078], [9.166, 5.348, 0.322], [6.837, 3.65, 10.302], [2.385, 2.384, 9.34], [9.252, 7.987, 8.051], [2.685, 7.482, 4.608], [1.149, 8.959, 9.659], [5.311, 10.025, 10.137], [5.295, 3.402, 1.856], [8.184, 10.408, 8.619], [0.079, 4.35, 9.758], [5.754, 9.361, 7.537], [2.359, 5.915, 8.116], [2.685, 1.452, 4.296], [0.248, 2.072, 5.085], [4.45, 1.385, 7.976], [6.547, 1.342, 0.646], [5.109, 1.119, 5.18], [3.554, 10.133, 4.192], [8.478, 8.445, 5.67], [0.188, 10.652, 7.94], [3.613, 8.318, 1.722], [4.09, 1.826, 0.109], [1.826, 1.452, 7.076], [5.511, 5.815, 8.576], [10.82, 6.815, 10.142], [3.766, 3.595, 6.788], [3.051, 6.526, 11.066], [0.573, 8.317, 1.032], [4.309, 7.895, 9.282], [7.098, 8.161, 9.56], [0.048, 8.658, 4.618], [4.948, 3.977, 4.465], [0.249, 1.482, 0.151], [10.251, 2.178, 7.715], [6.384, 9.517, 4.633], [10.886, 3.93, 1.509], [0.884, 6.173, 3.125]], "Si": [[7.582, 2.488, 0.01], [9.292, 4.275, 1.576], [8.502, 8.936, 9.132], [8.799, 7.198, 6.696], [5.198, 1.9, 1.352], [3.218, 3.055, 10.573], [10.287, 10.018, 4.421], [4.018, 4.634, 5.592], [7.678, 8.707, 4.193], [5.613, 8.862, 9.06], [2.877, 1.234, 8.27], [4.061, 0.539, 4.075], [2.34, 6.17, 3.775], [0.717, 2.641, 1.07], [6.066, 5.577, 7.093], [1.528, 9.826, 8.299], [4.023, 6.821, 1.31], [9.977, 5.405, 9.906], [1.083, 1.356, 3.932], [11.054, 8.343, 10.644]], "Ti": [[11.041, 1.051, 6.669], [3.686, 6.061, 9.252], [5.383, 2.332, 6.563]]}}, "run_times": ["melt and quench on the learned potential PET-MAD-S 1.6 (with VASP's single points, to correct its pressure), 6 runs (97 to 100 atoms): 8,106 to 11,166 s each on 4 vCPUs (AMD EPYC).", "r²SCAN+rVV10 relaxation in VASP, 6 runs (97 to 100 atoms): 982 to 2,133 s each on 16 vCPUs (AMD EPYC, Intel Xeon).", "r²SCAN response to a field in VASP, 4 runs (100 atoms): 1,685 to 3,019 s each on 16 vCPUs (AMD EPYC).", "r²SCAN response to a field in VASP (again, by damped steps, as the Born charges had missed their sum rule) (100 atoms): 2,146 s on 16 vCPUs (AMD EPYC).", "r²SCAN+rVV10 force constants in VASP, 4 runs (100 atoms): 507 to 1,466 s each on 16 vCPUs (AMD EPYC, Intel Xeon).", "r²SCAN+rVV10 elastic constants in VASP, 5 runs (100 atoms): 926 to 2,745 s each on 16 vCPUs (AMD EPYC, Intel Xeon).", "HSE06 levels in VASP, 4 runs (100 atoms): 237 to 307 s each on 16 vCPUs (AMD EPYC).", "r²SCAN optical spectrum in VASP, 4 runs (100 atoms): 692 to 1,060 s each on 16 vCPUs (AMD EPYC).", "r²SCAN+rVV10 elastic constants in VASP, with no result: 1,013 s on 16 vCPUs (AMD EPYC)."]}